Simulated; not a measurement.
{"formula": "Mn2CoPt5", "space_group": "Pbam", "property": "Bader charges", "method": {"name": "r²SCAN, with Bader's analysis of the density", "program": "our DFT code", "known_error": "In our tests on over 100 crystals, our DFT code's and VASP's mean charges of an element differed by 0.01 e in the median, and by about 0.3 e at most, in perchlorates, where our DFT code's match a calculation with all the electrons."}, "notes": ["Sites are numbered by element in the order of the structure's list, and are given only where an element's atoms differ by 0.05 e or more.", "A Bader charge is not an oxidation state: in a salt it's usually smaller, and in an alloy it also counts how the atoms share the space.", "Our own script averages the atoms' charges, and gives any maximum of the density on a bond between two like atoms of a non-metal or metalloid to those atoms.", "Electrons between the atoms, as in an electride, count as an atom's unless the density has a maximum there.", "The values leave out spin–orbit coupling.", "The remaining notes are on the crystal's structure and ground state.", "r²SCAN puts the magnetic metals Cr, Fe and Co too low in energy beside many of their compounds, so one that has been made can seem unstable, most of all where that element is among its competing phases.", "A non-collinear magnetic order, of which none was calculated, may be lower.", "r²SCAN can give a metal moments that are too large, or that the real one lacks, and can choose the wrong order."], "structure": {"cell": {"a": 5.503, "b": 10.978, "c": 3.861}, "sites": [["Mn", "4g", 0.239, 0.374, 0], ["Co", "2b", 0, 0, 0.5], ["Pt", "2d", 0, 0.5, 0.5], ["Pt", "4g", 0.2331, 0.1179, 0], ["Pt", "4h", 0.0162, 0.7542, 0.5]], "relaxed_in": "r²SCAN", "starting_structure": "a calculated one from the Alexandria database"}, "values": {"mean_charges_e": {"Mn": 1.07, "Co": 0.54, "Pt": -0.54}, "charges_of_unlike_sites_e": {"Pt1": -0.55, "Pt2": -0.56, "Pt3": -0.51}, "mean_basin_volumes_Å3": {"Mn": 9.7, "Co": 10.6, "Pt": 17.3}}, "ground_state": {"method": "r²SCAN", "program": "our DFT code", "energy_above_hull_meV_per_atom": 19, "magnetic_order": "antiferromagnetic"}, "run_times": {"this_property": ["Our DFT code, r²SCAN single point with Bader charges (16 atoms, 420 k-points, spin-polarised): 2.7 min on 16 vCPUs (Intel Xeon)."]}}